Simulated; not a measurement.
{"formula": "ZnIn2Se2S2", "space_group": "C2", "property": "orbital make-up of the electronic states", "method": {"name": "r²SCAN+rVV10, with Löwdin's projections of the states", "program": "our DFT code", "known_error": "In our tests on 61 crystals, our DFT code and VASP agreed within 0.05 eV on a centre and 1 point on a share nine times in ten, but another choice of orbitals often changes a share by 10 to 60% of itself, and typically moves a centre by 0.1 eV, or by 0.3 for an early metal's d and 0.7 for a metal's p."}, "notes": ["Our DFT code projects the states on free atoms' orbitals, made orthogonal by Löwdin's method, and our own script averages over energy, so counts and shares are approximate.", "A shell's centre is the mean energy of the middle 80% of its filled states, over all its element's atoms, and its marks are the means around their 10% and 90% points. Its count includes its share of the bonds, so a formally empty shell has one too.", "In our tests against measurement (in arXiv:1505.05245 and arXiv:2007.11150), r²SCAN put the d states of Zn and Cd 1.6 to 3.2 eV too high.", "Energies are from the valence-band top, and states are counted down to −17 eV. A shell may have gaps between its marks, so its centre is a mean and needn't be a level. Weight in a distant band can pull a mark far out, and the centre too.", "The shares of the highest filled and the lowest empty state are means over any states that are degenerate with them. Those within 0.3 eV can differ, since a flatter band nearby can outweigh that state.", "The rest of the states lies in shells that aren't named, such as most elements' outer s, or in no orbital, as between the atoms. Most metals' empty p shells aren't projected on, so their neighbours' counts and shares take in part of that weight.", "These states are calculated without spin–orbit coupling, which would split In 5p and Se 4p.", "The remaining notes are on the crystal's structure and ground state.", "The gap in r²SCAN+rVV10 is typically 20 to 30% too narrow, by our tests."], "structure": {"cell": {"a": 7.849, "b": 11.291, "c": 5.585, "beta": 134.44}, "sites": [["Zn", "2a", 0, 0, 0], ["In", "2a", 0, 0.503, 0], ["In", "2b", 0, 0.7586, 0.5], ["Se", "4c", 0.2104, 0.1372, 0.477], ["S", "4c", 0.2469, 0.3772, 0.9741]], "relaxed_in": "r²SCAN+rVV10", "starting_structure": "a calculated one from the Open Quantum Materials Database"}, "values": {"filled_shells": {"Zn 3d": {"electrons_per_atom": 10.0, "centre_eV": -6.27, "lower_mark_eV": -6.4, "upper_mark_eV": -5.7}, "In 5s": {"electrons_per_atom": 1.0, "centre_eV": -6.12, "lower_mark_eV": -12.7, "upper_mark_eV": -3.5}, "In 5p": {"electrons_per_atom": 1.6, "centre_eV": null, "lower_mark_eV": null, "upper_mark_eV": -1.5}, "Se 4p": {"electrons_per_atom": 4.6, "centre_eV": -2.16, "lower_mark_eV": -5.0, "upper_mark_eV": -0.6}, "S 3p": {"electrons_per_atom": 4.8, "centre_eV": -2.45, "lower_mark_eV": -5.3, "upper_mark_eV": -0.8}}, "shares_within_0.3_eV_of_the_valence_band_top_percent": {"Se 4p": 66, "S 3p": 26, "In 5p": 2, "Zn 3d": 2, "the rest": 4}, "shares_within_0.3_eV_of_the_conduction_band_bottom_percent": {"In 5s": 37, "Se 4p": 17, "S 3p": 14, "In 5p": 2, "the rest": 31}, "shares_of_the_highest_filled_state_percent": {"Se 4p": 70, "S 3p": 23, "Zn 3d": 2, "In 5p": 1, "the rest": 3}, "shares_of_the_lowest_empty_state_percent": {"In 5s": 39, "Se 4p": 15, "S 3p": 12, "the rest": 35}}, "ground_state": {"method": "r²SCAN+rVV10", "program": "our DFT code", "energy_above_hull_meV_per_atom": 20, "magnetic_order": "none"}, "notes_on_the_results": {"notes": ["Part of In 5p lies far down, among the s bands, which pull its lower mark down to −12.6 eV, and can pull its centre too, which comes out at −5.43 eV, so neither is given as a value."]}, "run_times": {"this_property": ["Our DFT code, r²SCAN+rVV10 single point with density of states (7 atoms, 5×5×5 k-mesh, 11×11×11 k-mesh for the density of states): 32 s on 16 vCPUs (AMD EPYC)."]}}